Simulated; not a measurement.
{"film": "amorphous In–Zn oxide (In:Zn = 5:1)", "defect": "one added H", "method": "Plane-wave PAW DFT in VASP 6.6.1, with the potentials In_d, Ga_d_GW, Zn, O and H, at 450 eV, in a periodic amorphous cell of about 72 metal atoms, made self-consistent at the one k-point (¼, ¼, ¼). Each run begins with a rough one in PBEsol, which in a charged cell gives a BRMIX warning, as it starts from neutral atoms. Every run is a single point at a structure that r²SCAN relaxed in our DFT code, in a cell that a learned potential had quenched. A defect's structure is a minimum from a search about one site. It needn't be the lowest there, nor its charge the stable one. The cell has one defect for about 100 O, and a uniform background cancels any charge. Its O are matched to the perfect film's by the least movement, which also names any vacant site, and a distance from the defect is from the nearest of that site and its H. The O K edge is the absorption of X-rays by one O's 1s electron, in the dipole approximation, as the mean of three polarisations. The cell is made self-consistent, without spin, with a whole 1s electron or half of one taken from that O and from the cell, in the meta-GGA r²SCAN or LAK. With that density held, the empty levels are found at four special k-points. A line's energy is its level, plus the cost in total energy of the whole hole in the same functional, plus one constant for each method, which puts crystalline ZnO's highest peak at 537.6 eV, the median of seven published spectra, which span 1.1 eV. Lines are Gaussians, 1 eV wide at half height, and there are no vibrations or excitations of a second electron. Everything is for 528 to 548 eV. The edge is where the cross-section first reaches 0.25 Mb, the mean energy is weighted by it, and a peak is a maximum that stands out by 3% of the highest. An initial-state shift is the depth of r²SCAN's 1s level with no hole, less the mean in the perfect cell. For that, the levels of the half of the atoms that lie furthest from the defect are aligned with the perfect cell's. The O is the hydroxyl's, or at a vacancy the one within 4 Å whose level the vacancy changes most, up or down. It's compared with the O at the same site of the perfect film. A film's spectrum would be the mean over all its O. The initial-state shifts aren't corrected for the charged defect's periodic images or background. In, Ga and Zn count as bonded to O within 2.65, 2.35 and 2.5 Å, and to H within 2.45, 2.2 and 2.25, and H to O within 1.3.", "film's_making": "The film is modelled by 7 cubic, periodic and stoichiometric cells of 174 atoms, with no surface and no hydrogen of their own. A learned potential cooled each from a melt, at 30 K/ps from 1,900 to 700 K, at no pressure. Most compositions were cooled more slowly, but those like this one then tend to crystallise. 1 more of this film's cells was dropped for beginning to crystallise. r²SCAN relaxed the cells to zero pressure, though a cube keeps a shear stress of about 1 GPa, and aged them: it put a vacancy (neutral, and +2) or a proton at each O, or a hydride beside each metal atom, relaxed, undid that and relaxed again, and kept any form that was over 0.04 eV lower with no O–O or metal–metal bond. A wider search can still find lower ones. A sputtered or ALD film isn't made so, and its structure may differ.", "known_errors": "At three sites in r²SCAN with a whole hole, a 3×3×3 mesh in place of the four k-points changed the cross-section by 1% on average, and moved the edge and peaks by at most 0.1 eV, though a faint peak can come or go. No larger cell was tried, and no second code has repeated a spectrum.", "lab_check": "Six measured peaks of crystalline β-Ga₂O₃, In₂O₃ and Mg(OH)₂ were compared with our nearest ones. On the scale that we had fixed beforehand, from the highest peaks of ZnO and MgO, r²SCAN's with a whole hole were 1.0 eV off on average, or 30% of the peaks' spacing, which misses our bar of 15%. That matched different peaks of MgO, so after seeing the spectra we set the scale here on ZnO alone. On it the miss is 0.5 eV (15%) with a whole hole in either functional, which is no fresh test. Half a hole does as well on the oxides, but gives no separate first peak in the hydroxide. The heights weren't checked, and we found no measured spectrum of a film like these or of a defect.", "series": "O K edges: added H atoms in amorphous In–Zn oxide (In:Zn = 5:1)", "cell": {"name": "cell 7, site 123", "atoms_with_no_defect": "In60 Zn12 O102", "side_Å": 13.26, "film's_density_g/cm³": 6.63}, "charge": "+1", "hydrogen_is": "a hydroxyl", "atoms_within_4_Å_of_the_defect_or_described_below,_by_their_numbers_in_this_cell,_xyz_in_Å": "H 174: 0.00 0.00 0.00; O 123: 0.43 -0.66 0.56; O 125: -1.38 1.43 0.71; O 170: -2.08 -1.07 -0.70; In 27: -0.20 0.56 2.40; O 115: 1.16 -0.52 -2.25; In 47: 2.06 -1.56 -0.47; In 24: -0.95 -0.47 -2.53; In 10: -1.08 -2.45 0.75; O 78: 1.66 1.32 2.10; O 79: -1.23 -1.25 2.63; O 110: -1.26 1.53 -2.49; In 6: -0.32 2.92 -1.22; In 33: -3.10 0.17 0.74; Zn 60: 2.35 1.08 -1.95; O 100: 1.70 2.62 -0.97; O 114: 0.67 -3.25 -0.27; O 77: 3.71 0.15 -0.95; In 50: 1.80 3.22 1.27", "O": "atom 123", "is": "a hydroxyl's O", "neighbours_(and_how_many_O_each_metal_has)": "In at 2.13 Å (6 O), In at 2.29 Å (5 O), In at 2.36 Å (6 O); H at 0.968 Å", "from_the_defect_Å": 0.97, "in_the_perfect_film": "In at 2.10 Å (6 O), In at 2.19 Å (5 O), In at 2.21 Å (5 O), In at 2.27 Å (6 O)", "moved_from_there_Å": 0.39, "initial-state_shift_in_r²SCAN_eV": 0.7, "of_which_the_change_from_the_perfect_film_eV": 0.94, "absorption_in_the_perfect_film": {"cross-section_in_Mb_at_every_0.5_eV_from_528_eV": {"r²SCAN, whole hole": "0.00 0.00 0.00 0.00 0.01 0.04 0.12 0.30 0.65 1.01 1.06 0.86 0.62 0.47 0.43 0.49 0.56 0.54 0.55 0.58 0.57 0.58 0.65 0.74 0.80 0.75 0.60 0.48 0.44 0.46 0.49 0.51 0.46 0.38 0.34 0.35 0.35 0.33 0.34 0.37 0.39", "r²SCAN, half a hole": "0.00 0.00 0.00 0.02 0.04 0.08 0.18 0.38 0.70 0.96 1.11 1.05 0.77 0.56 0.55 0.60 0.58 0.57 0.63 0.64 0.65 0.69 0.77 0.88 0.93 0.85 0.71 0.60 0.56 0.59 0.66 0.64 0.52 0.43 0.40 0.40 0.39 0.39 0.40 0.42 0.45", "LAK, whole hole": "0.00 0.00 0.00 0.00 0.02 0.05 0.13 0.32 0.66 0.98 1.00 0.81 0.60 0.48 0.45 0.49 0.54 0.53 0.53 0.55 0.52 0.53 0.59 0.69 0.76 0.73 0.59 0.47 0.44 0.45 0.48 0.51 0.47 0.38 0.35 0.35 0.34 0.33 0.34 0.37 0.39"}, "peaks_in_eV_(and_Mb)": {"r²SCAN, whole hole": "532.8 (1.08), 540.0 (0.80), 543.4 (0.51)", "r²SCAN, half a hole": "533.1 (1.12), 535.6 (0.60), 539.9 (0.93), 543.2 (0.67)", "LAK, whole hole": "532.7 (1.03), 537.4 (0.55), 540.1 (0.76), 543.5 (0.51)"}, "edge_eV": {"r²SCAN, whole hole": 531.4, "r²SCAN, half a hole": 531.23, "LAK, whole hole": 531.35}, "mean_energy_eV": {"r²SCAN, whole hole": 538.62, "r²SCAN, half a hole": 538.69, "LAK, whole hole": 538.63}}, "absorption_with_the_defect": {"cross-section_in_Mb_at_every_0.5_eV_from_528_eV": {"r²SCAN, whole hole": "0.00 0.00 0.00 0.00 0.00 0.00 0.00 0.01 0.04 0.10 0.23 0.48 0.83 1.09 1.23 1.22 0.82 0.47 0.44 0.52 0.55 0.56 0.64 0.76 0.83 0.90 0.99 0.99 0.88 0.71 0.55 0.48 0.47 0.47 0.43 0.39 0.37 0.33 0.30 0.32 0.32", "r²SCAN, half a hole": "0.00 0.00 0.00 0.00 0.00 0.00 0.01 0.02 0.05 0.10 0.22 0.42 0.64 0.78 0.86 0.90 0.91 0.75 0.60 0.54 0.53 0.57 0.65 0.71 0.81 0.96 1.14 1.26 1.21 0.97 0.79 0.71 0.70 0.64 0.56 0.51 0.45 0.39 0.39 0.37 0.36", "LAK, whole hole": "0.00 0.00 0.00 0.00 0.00 0.00 0.00 0.01 0.04 0.10 0.22 0.45 0.80 1.13 1.30 1.25 0.82 0.46 0.41 0.48 0.54 0.55 0.60 0.71 0.78 0.83 0.90 0.94 0.89 0.77 0.58 0.49 0.46 0.46 0.44 0.40 0.38 0.34 0.30 0.31 0.31"}, "peaks_in_eV_(and_Mb)": {"r²SCAN, whole hole": "535.2 (1.27), 541.2 (1.01)", "r²SCAN, half a hole": "535.8 (0.93), 541.6 (1.27)", "LAK, whole hole": "535.2 (1.32), 541.5 (0.94)"}, "edge_eV": {"r²SCAN, whole hole": 533.06, "r²SCAN, half a hole": 533.09, "LAK, whole hole": 533.09}, "mean_energy_eV": {"r²SCAN, whole hole": 539.46, "r²SCAN, half a hole": 540.1, "LAK, whole hole": 539.46}}, "change_from_the_perfect_film_eV": {"edge": {"r²SCAN, whole hole": 1.66, "r²SCAN, half a hole": 1.87, "LAK, whole hole": 1.74}, "mean energy": {"r²SCAN, whole hole": 0.84, "r²SCAN, half a hole": 1.42, "LAK, whole hole": 0.83}}, "run_times": ["r²SCAN ground state, with core levels and field gradients, in VASP, 2 runs (174 to 175 atoms): 438 to 468 s each on 16 vCPUs (Intel Xeon).", "r²SCAN single point with a core hole, and its absorption at that density, in VASP, 2 runs (174 to 175 atoms): 1,888 to 2,080 s each on 16 vCPUs (AMD EPYC).", "r²SCAN single point with half a core hole, and its absorption at that density, in VASP, 2 runs (174 to 175 atoms): 2,359 to 3,446 s each on 16 vCPUs (AMD EPYC, Intel Xeon).", "LAK single point with a core hole, and its absorption at that density, in VASP, 2 runs (174 to 175 atoms): 2,204 to 2,303 s each on 16 vCPUs (Intel Xeon).", "LAK ground state, with core levels and field gradients, in VASP, 2 runs (174 to 175 atoms): 556 to 788 s each on 16 vCPUs (Intel Xeon)."]}